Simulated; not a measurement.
{"formula": "Ni2Cu8Au", "space_group": "C2/m", "property": "plasma frequency and Fermi velocity", "method": {"name": "r²SCAN", "program": "The DFT code and BoltzTraP2 26.3.1", "known_error": "In our tests on 28 metals, its plasma frequencies missed the measured ones by 13% in the median and were mostly too high, most of all in the magnets Fe and FeSn, at 1.7 and 2.6 times the measured."}, "notes": ["BoltzTraP2 interpolated the bands from 9898 irreducible k-points. The sums over the Fermi surface are at 300 K, without spin–orbit coupling. The plasma frequency is Drude's, unscreened. All electrons are taken to have one mean free path λ, which isn't calculated. Correlations that make electrons heavier are left out."], "structure": {"cell": {"a": 13.078, "b": 3.604, "c": 5.709, "beta": 105.06}, "sites": [["Ni", "4i", 0.2712, 0, 0.3659], ["Cu", "4i", 0.0957, 0, 0.4654], ["Cu", "4i", 0.1864, 0, 0.9101], ["Cu", "4i", 0.3572, 0, 0.8042], ["Cu", "4i", 0.4498, 0, 0.2826], ["Au", "2a", 0, 0, 0]], "relaxed_in": "r²SCAN", "starting_structure": "a calculated one from the Alexandria database"}, "values": {"plasma_frequency_eV": 5.81, "rms_fermi_velocity_1e5_m_per_s": 5.95, "resistivity_times_mean_free_path_1e-16_ohm_m2": 9.23, "lowest_plasma_frequency_eV": 5.7, "highest_plasma_frequency_eV": 5.97, "resistivity_times_mean_free_path_along_best_axis_1e-16_ohm_m2": 9.2, "resistivity_times_mean_free_path_along_worst_axis_1e-16_ohm_m2": 9.28}, "ground_state": {"method": "r²SCAN", "program": "dft", "energy_above_hull_meV_per_atom": 32, "magnetic_order": "none"}, "notes_on_the_results": {"notes": ["The plasma frequency is 5.97 eV at 4° from the normal to the bc plane, 5.76 at 4° from c and 5.70 along b, with a root mean square of 5.81. On their own k-mesh, these sums have 0.43 states per eV and atom at the Fermi level.", "The resistivity times λ is 9.28 × 10⁻¹⁶ Ω m² at 11° from [101] and 9.20 across that direction, with a harmonic mean of 9.23."]}, "run_times": {"this_property": ["r²SCAN single point with band energies, 26 runs (11 atoms, 405 k-points): from 13 s (bands at 320 k-points) to 42 s (bands at 609 k-points) on 16 vCPUs, summing to 9.2 min.", "BoltzTraP2, band interpolation and Boltzmann transport, 3 runs (11 atoms, 6 bands): from 11 s (168 irreducible k-points) to 14 s (1,217 irreducible k-points) on 4 vCPUs (Intel Xeon), summing to 38 s.", "BoltzTraP2, band interpolation and Boltzmann transport, 2 runs (11 atoms, 6 bands): 43 s (3,724 irreducible k-points) and 4.6 min (9,898 irreducible k-points) on 32 vCPUs.", "Together these used 5.3 vCPU-hours."]}}